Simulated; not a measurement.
{"formula": "NbPdZn", "space_group": "Cmcm", "property": "relaxed structure and formation energy", "method": {"name": "r²SCAN", "program": "dft", "known_error": "On alloys and other crystals with few anions or none in our tests, it missed measured formation enthalpies by 0.05 eV per atom and volumes by 1.5% on average. Its competing phases and elements may have used any of our builds. Put on one zero, their energies agreed within 0.13 meV per atom in nine of ten, but about one magnetic run in fifty ended in another state."}, "notes": ["A learned potential took the relaxation's first steps, and DFT finished it. No distortion of lower symmetry was looked for, except any that an order of spins or orbitals brings, so the crystal may be unstable against one.", "The hull is built from a list of measured and predicted phases of these elements, in the same method. Most of those were relaxed by a learned potential and then loosely by DFT, which in a few left the potential's cell as it was.", "In our tests the cohesive energies of 22 transition metals missed by 0.4 eV per atom on average, and a compound carries its elements' errors in proportion.", "The states at the Fermi level are averaged over about 0.1 eV.", "The formation energy is relative to bcc Nb, fcc Pd (ferromagnetic in r²SCAN, unlike the real metal; the moments lower that metal by about 10 meV per Pd atom) and hcp Zn.", "Our list of phases has no other structure of this formula, so none was compared."], "values": {"formation_energy_eV_per_atom": -0.334, "energy_above_hull_meV_per_atom": 67, "cohesive_energy_eV_per_atom": 4.33, "band_gap_eV": 0.0, "states_at_fermi_level_per_eV_per_atom": 0.45, "unenhanced_sommerfeld_coefficient_mJ_per_K2_per_mol_of_atoms": 1.07, "density_g_per_cm3": 9.56, "volume_Å3_per_atom": 15.32, "magnetic_order": "none", "dimensions_of_bonding": 3, "is_polar": false, "nearest_neighbours_Å": {"Nb–Nb": 2.66, "Pd–Zn": 2.67}, "neighbours": {"Nb": "6 Nb (4 at 2.66 and 2 at 3.28 Å), 4 Pd (2 at 2.79 and 2 at 3.06 Å) and 4 Zn (2 at 2.82 and 2 at 3.14 Å)", "Pd": "6 Zn at 2.67 Å, 4 Nb (2 at 2.79 and 2 at 3.06 Å) and 2 Pd at 3.03 Å", "Zn": "6 Pd at 2.67 Å, 4 Nb (2 at 2.82 and 2 at 3.14 Å) and 2 Zn at 2.93 Å"}, "lowest_mixture_of_other_formulas": [{"formula": "PdZn", "space_group": "P4/mmm", "share_of_atoms": 0.625, "formation_energy_eV_per_atom": -0.596, "structure_is_from": "the Materials Project"}, {"formula": "Nb15Pd", "space_group": "Pm-3m", "share_of_atoms": 0.336, "formation_energy_eV_per_atom": -0.062, "structure_is_from": "our own calculations"}, {"formula": "Nb6Zn7", "space_group": "R-3m", "share_of_atoms": 0.039, "formation_energy_eV_per_atom": -0.204, "structure_is_from": "the Materials Project"}], "energy_above_that_mixture_meV_per_atom": 67}, "structure": {"cell": {"a": 3.277, "b": 13.354, "c": 4.202}, "sites": [["Nb", "4c", 0, 0.2487, 0.25], ["Pd", "4c", 0, 0.9182, 0.25], ["Zn", "4c", 0, 0.5764, 0.25]], "relaxed_in": "r²SCAN", "before_relaxation": {"source": "a calculated one from the Alexandria database", "space_group": "Cmcm", "cell": {"a": 3.308, "b": 13.471, "c": 4.254}, "sites": [["Nb", "4c", 0, 0.249, 0.25], ["Pd", "4c", 0, 0.9177, 0.25], ["Zn", "4c", 0, 0.5769, 0.25]]}}, "notes_on_the_results": {"notes": ["No lower state came from starting with parallel or opposed spins."]}, "run_times": {"relaxation_and_ground_state": ["The learned potential PET-MAD, first guess at the structure, which DFT may not use (6 atoms): 13 s on 4 vCPUs (Intel Xeon).", "r²SCAN single point, 8 runs (6 atoms): from 5 s (450 k-points, light settings) to 11 s (450 k-points, spin-polarised, light settings) on 4 vCPUs (AMD EPYC), summing to 62 s.", "r²SCAN single point, 4 runs (12 atoms, 240 k-points, spin-polarised, light settings): 11 to 15 s each on 16 vCPUs (AMD EPYC), summing to 54 s.", "r²SCAN relaxation (6 atoms, 450 k-points, 8 steps): 16 s on 4 vCPUs (AMD EPYC).", "r²SCAN relaxation (6 atoms, 900 k-points, 4 steps): 17 s on 16 vCPUs (AMD EPYC).", "r²SCAN single point with band energies (6 atoms, 450 k-points, bands at 412 k-points): 7 s on 16 vCPUs (AMD EPYC).", "Together these used 27 vCPU-minutes."]}}